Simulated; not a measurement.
{"formula": "HfTiMoAl", "space_group": "P4mm", "property": "plasma frequency and Fermi velocity", "method": {"name": "r²SCAN", "program": "The DFT code and BoltzTraP2 26.3.1", "known_error": "In our tests on 28 metals, its plasma frequencies missed the measured ones by 13% in the median and were mostly too high, most of all in the magnets Fe and FeSn, at 1.7 and 2.6 times the measured."}, "notes": ["BoltzTraP2 interpolated the bands from 256 irreducible k-points. The sums over the Fermi surface are at 300 K, without spin–orbit coupling. The plasma frequency is Drude's, unscreened. All electrons are taken to have one mean free path λ, which isn't calculated. Correlations that make electrons heavier are left out."], "values": {"plasma_frequency_eV": 4.15, "rms_fermi_velocity_1e5_m_per_s": 4.64, "resistivity_times_mean_free_path_1e-16_ohm_m2": 13.7, "lowest_plasma_frequency_eV": 3.36, "highest_plasma_frequency_eV": 4.5, "resistivity_times_mean_free_path_along_best_axis_1e-16_ohm_m2": 11.7, "resistivity_times_mean_free_path_along_worst_axis_1e-16_ohm_m2": 20.2}, "structure": {"cell": {"a": 3.32, "c": 6.298}, "sites": [["Hf", "1a", 0, 0, 0], ["Ti", "1a", 0, 0, 0.4718], ["Mo", "1b", 0.5, 0.5, 0.251], ["Al", "1b", 0.5, 0.5, 0.7172]], "relaxed_in": "r²SCAN", "starting_structure": "a calculated one from the Alexandria database"}, "ground_state": {"method": "r²SCAN", "program": "dft", "energy_above_hull_meV_per_atom": 14, "magnetic_order": "none"}, "notes_on_the_results": {"notes": ["The plasma frequency is 4.50 eV in the ab plane and 3.36 along c, with a root mean square of 4.15. On their own k-mesh, these sums have 0.53 states per eV and atom at the Fermi level.", "The resistivity times λ is 11.7 × 10⁻¹⁶ Ω m² in the ab plane and 20.2 along c, with a harmonic mean of 13.7."]}, "run_times": {"this_property": ["r²SCAN single point with band energies, 3 runs (4 atoms, 648 k-points): from 13 s (bands at 108 k-points) to 17 s (bands at 320 k-points) on 4 vCPUs (AMD EPYC), summing to 45 s.", "BoltzTraP2, band interpolation and Boltzmann transport, 2 runs (4 atoms, 5 bands): 5 s (108 irreducible k-points) and 6 s (256 irreducible k-points) on 4 vCPUs (AMD EPYC).", "Together these used 3.7 vCPU-minutes."]}}